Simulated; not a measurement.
{"formula": "KHTeOF4", "space_group": "P2_1", "property": "effective masses", "method": {"name": "r²SCAN without spin–orbit coupling or phonons, as the bare bands' conductivity masses, averaged over each edge's carriers at 300 K", "program": "The DFT code and BoltzTraP2 26.3.1", "known_error": "We have no test on bands as narrow as its holes', whose masses depend strongly on the functional, and whose real carriers often hop as small polarons, while in our tests the electrons' masses of 12 semiconductors were 8% off HSE06's."}, "notes": ["A carrier's mass is the harmonic mean over directions.", "The distance to the next band is the least at one k-point, among the states within 0.1 eV of the edge.", "Spin–orbit coupling on its heavy atoms can change the masses markedly.", "Values are capped at 50 mₑ. A heavier mass is only rough, and the interpolation's noise can make it far too light.", "Coordinates of k are in the reciprocal axes of the conventional cell.", "The remaining notes are on the crystal's structure and ground state.", "The gap of a halide in r²SCAN is typically 25 to 35% too narrow, by our tests."], "caution": "Some of these results are doubtful; see the notes after them.", "structure": {"cell": {"a": 4.965, "b": 6.824, "c": 7.575, "beta": 105.94}, "sites": [["K", "2a", 0.1686, 0, 0.2911], ["H", "2a", 0.25, 0.4582, 0.3713], ["Te", "2a", 0.4436, 0.9358, 0.8294], ["O", "2a", 0.4304, 0.393, 0.3844], ["F", "2a", 0.0866, 0.0158, 0.6321], ["F", "2a", 0.1722, 0.3418, 0.0387], ["F", "2a", 0.3389, 0.6509, 0.7809], ["F", "2a", 0.4009, 0.7038, 0.179]], "relaxed_in": "r²SCAN", "starting_structure": "a calculated one from the Materials Project"}, "values": {"electron_mass_mₑ": 1.2, "electron_masses_by_direction_mₑ": {"at 21° from [101]": 0.9, "at 3° from [10−1]": 0.92, "along b": 4.5}, "electron_density_of_states_mass_mₑ": 1.8, "effective_density_of_conduction_states_at_300_K_per_cm3": 5.8e+19, "conduction_bottom_at": "zone-boundary point k = (0, 0, 0.5)", "distance_to_the_next_conduction_band_eV": 0.37, "hole_mass_mₑ": 9.5, "hole_masses_by_direction_mₑ": {"along a": 3.8, "along b": 27, "normal to the ab plane": "over 50"}, "hole_density_of_states_mass_mₑ": 18, "effective_density_of_valence_states_at_300_K_per_cm3": 1.9e+21, "valence_top_at": "near k = (0.49, 0.41, −0.03)", "distance_to_the_next_valence_band_eV": 0.0}, "ground_state": {"method": "r²SCAN", "program": "dft", "energy_above_hull_meV_per_atom": 0, "magnetic_order": "none"}, "notes_on_the_results": {"notes": ["Holes, whose edge lies at a point near k = (0.49, 0.41, −0.03): 3.77 mₑ along a, 27.0 along b and 79 normal to the ab plane, with a harmonic mean of 9.52. Their density-of-states mass, with all bands and valleys, is 18.0 mₑ. At the edge's own wavevector, the next band lies 0.01 eV lower. Among the states within 0.1 eV of the edge, that vertical distance falls to zero.", "HSE06 puts the valence top at zone-boundary point k = (0.5, 0, −0.5), so the holes' masses may differ from these.", "The remaining notes are on the crystal's structure and ground state.", "The crystal's relaxation moved far from the starting structure."]}, "run_times": {"this_property": ["r²SCAN single point with band energies, 5 runs (16 atoms, 40 k-points): from 13 s (bands at 70 k-points) to 31 s (bands at 320 k-points) on 16 vCPUs (AMD EPYC), summing to 1.8 min.", "r²SCAN single point with band energies, 2 runs (16 atoms, 40 k-points): 23 s (bands at 1 k-point) and 24 s (bands at 5 k-points) on 4 vCPUs (AMD EPYC).", "BoltzTraP2, band interpolation and Boltzmann transport (16 atoms, 4 bands, 580 irreducible k-points): 27 s on 4 vCPUs (AMD EPYC).", "Together these used 34 vCPU-minutes."]}}